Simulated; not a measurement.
{"formula": "Y5Pd2Au", "space_group": "I4/mcm", "property": "Bader charges", "method": {"name": "r²SCAN, with Bader's analysis of the density", "program": "our DFT code", "known_error": "In our tests on over 100 crystals, our DFT code's and VASP's mean charges of an element differed by 0.01 e in the median, and by about 0.3 e at most, in perchlorates, where our DFT code's match a calculation with all the electrons."}, "notes": ["A Bader charge is not an oxidation state: in a salt it's usually smaller, and in an alloy it also counts how the atoms share the space.", "Our own script averages the atoms' charges, and gives any maximum of the density on a bond between two like atoms of a non-metal or metalloid to those atoms.", "Electrons between the atoms, as in an electride, count as an atom's unless the density has a maximum there.", "The values leave out spin–orbit coupling."], "caution": "The crystal's structure or ground state is in some doubt; see the notes after the results.", "structure": {"cell": {"a": 7.736, "c": 13.31}, "sites": [["Y", "4c", 0, 0, 0], ["Y", "16l", 0.1624, 0.6624, 0.144], ["Pd", "8h", 0.3673, 0.8673, 0], ["Au", "4a", 0, 0, 0.25]], "relaxed_in": "r²SCAN", "starting_structure": "a calculated one from the Alexandria database"}, "values": {"mean_charges_e": {"Y": 1.43, "Pd": -2.16, "Au": -2.7}, "mean_basin_volumes_Å3": {"Y": 18.7, "Pd": 31.4, "Au": 41.5}, "electrons_outside_the_atoms_per_formula_unit": 0.14}, "ground_state": {"method": "r²SCAN", "program": "our DFT code", "energy_above_hull_meV_per_atom": 37, "magnetic_order": "ferromagnetic", "kind_of_order_is_decided_in_this_method": false}, "notes_on_the_results": {"notes": ["The density has maxima away from the nuclei, whose 0.14 electrons per formula unit belong to no atom.", "The remaining notes are on the crystal's structure and ground state.", "The magnetic order is undecided, since the lowest states are too close to rank with confidence. DFT often gives a metal weak moments that the real one lacks, so this one's may not be real."]}, "run_times": {"this_property": ["Our DFT code, r²SCAN single point with Bader charges (16 atoms, 245 k-points, spin-polarised): 50 s on 16 vCPUs (AMD EPYC)."]}}